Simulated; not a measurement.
{"fragment": "WHCp", "formula": "WC5H6", "abbreviations": {"Cp": "cyclopentadienyl, C5H5"}, "face": "W(110)", "about": "Part of a network of reactions for the thermal atomic layer deposition of W on itself. The slab was cut from the crystal at rev-vdW-DF2's lattice (a = 3.172 Å), and is 6.7 Å thick, with its lowest 50% of atoms held. In rev-vdW-DF2's tests of this slab with Cl, CO and an adatom, a finer k-mesh than the energies' moved an energy of adsorption by up to 0.04 eV (2.1%), a wider cell (where the site was the same) by 0.010 eV (0.5%), and more held layers by 0.02 eV (0.8%), where the percentages are of those energies' mean size.", "method": "Plane-wave PAW DFT. rev-vdW-DF2 made the structures and vibrations, from starts that learned potentials proposed, and r²SCAN+rVV10, optB88-vdW and RPBE are single points on those structures. optB88-vdW is close kin to rev-vdW-DF2, so their agreement shows little, and RPBE has no dispersion, so it binds large fragments too weakly. A star marks what is adsorbed. Each fragment is alone in its cell on a clean face, where a film that grows is crowded and rough. Energies are electronic, with no zero-point energy unless they say so. The slab is W64, with its lowest 32 atoms held, in a cell of 1.14 nm² by 25 Å, with a dipole correction. Its k-mesh is 3×3 for structures and 3×3 for energies, which are extrapolated from a Gaussian smearing of 0.2 eV. Each energy had a search for lower electronic states. rev-vdW-DF2's also tested for a magnet, and the other methods have spin only where it found one. Free molecules and solids were relaxed in rev-vdW-DF2 too, in cells and meshes of their own, and each method has one cutoff for them and the slab. Atoms count as bonded within 1.22 times the sum of their covalent radii plus 0.1 Å, and hollows of different stacking aren't told apart. Wavenumbers are with the slab held still, so by the reduced mass the stretch of a bond to one of its atoms is too low, by up to about half where that atom is much the lighter.", "search": "The learned potential PET-MAD relaxed 112 starts, which were made by docking it at random sites. It then tried 96 changes to the lowest. Another learned potential relaxed 144 more starts. DFT relaxed 5 of the proposed structures.", "known_errors": ["Against 9 binding energies of H, O and small molecules on Ru, Rh and Ir, derived from measurements, the mean absolute error was 0.33 eV (29% of the mean size) in rev-vdW-DF2, 0.49 (43%) in r²SCAN+rVV10, 0.33 (29%) in optB88-vdW and 0.29 (25%) in RPBE. In rev-vdW-DF2, all of them were too strong. RPBE's error is mostly that of NH₃ and two alkanes, which it binds too weakly or not at all. In rev-vdW-DF2, 7 differences between them of over 0.2 eV (0.61 on average) were 25% off, and 100% had the right sign. So rev-vdW-DF2 missed our pass mark (0.2 eV and 25%, with differences under 50% off and 85% right in sign). Trends between faces are barely tested. No measured case had a halogen, a precursor or a large ligand, or was on Mo or a compound.", "In all 26 whole reactions that were checked against tabulated enthalpies (of metal halides, carbonyls and RuO₄), all four methods put the way from the gaseous precursor to the film too far uphill, by a mean 1.6 to 1.9 eV a molecule (47% to 57% of the mean size). Their spread doesn't show this error, and how it's shared among the steps is unknown.", "A random 75 early fragments were searched again, about three times as hard and from another seed. In rev-vdW-DF2 that found a state over 0.1 eV lower (3% of a mean formation energy) in 6 of them, by at most 0.8 eV. The larger ones among them had had about 50 to 65 starts on PET-MAD, where later ones have 112."], "first_starts_that_became_something_else_on_PET-MAD": {"WH2(cyclo[CCCHCHCH])* + H*": 2, "WH2(cyclo[CCCHCH2CH])*": 1}, "formation_energy_eV": {"reaction": "W(solid) + 5 CH4(g) → WH(Cp)* + 7 H2(g)", "rev-vdW-DF2": 3.92, "r²SCAN+rVV10": 4.33, "optB88-vdW": 3.91, "RPBE": 5.27, "range": "1.36 eV, 31% of their mean size (0.42 eV without RPBE)", "signs": "agree"}, "in_rev-vdW-DF2": {"bonded": "W to 4 W; H to 1 W", "bonds_to_the_slab_Å": {"W1–W(s)": [2.58, 2.58, 2.77, 3.03], "H12–W(s)": [1.91]}, "own_bonds_Å": {"W1–C2": 2.37, "W1–C4": 2.35, "C2–C4": 1.43, "W1–C6": 2.37, "C4–C6": 1.43, "W1–C8": 2.38, "C6–C8": 1.42, "W1–C10": 2.38, "C2–C10": 1.42, "C8–C10": 1.43, "W1–H12": 1.83}, "bader_charge_e": -0.23, "bader_charges_e": {"W1": 0.6, "C2": -0.12, "C4": -0.2, "C6": -0.12, "C8": -0.14, "C10": -0.14}, "work_function_eV": {"clean": 5.02, "with_it": 4.24}, "d_band_centre_of_the_bonded_atoms_when_clean_eV": 0.0, "largest_move_of_a_slab_atom_Å": 0.13, "wavenumbers_cm-1": "51 60 76 78 109 150 285 309 319 470 570 574 781 783 806 818 818 868 885 974 986 1034 1046 1096 1226 1228 1333 1344 1397 1402 1472 2938 3136 3144 3152 3156", "poses_and_their_eV_above_it_on_the_structures_mesh": [["W to 4 W; H to 1 W", 0.0], ["W to 4 W; H to 1 W", 0.2], ["W to 4 W; C to 1 W (×2); C to 3 W; H to 1 W (×2)", 0.26]], "structure_Å": "W1 0.00 0.00 1.98; C2 1.84 0.12 3.47; H3 2.67 0.80 3.28; C4 1.74 -1.22 2.99; H5 2.53 -1.79 2.48; C6 0.50 -1.77 3.48; H7 0.14 -2.78 3.30; C8 -0.15 -0.76 4.23; H9 -1.13 -0.85 4.70; C10 0.67 0.41 4.23; H11 0.43 1.36 4.69; H12 -1.50 1.06 2.02; W(s) -0.81 -1.46 0.02; W(s) -1.67 1.18 0.13; W(s) 1.93 -1.37 0.09; W(s) 1.11 1.25 0.01"}, "run_times": ["a search for a fragment's poses with the learned potential PET-MAD (76 atoms): 429 s on 16 vCPUs (AMD EPYC).", "relaxations with a learned potential, and not DFT (76 atoms): 24 s on one shared H100.", "rev-vdW-DF2 relaxation of a slab, 6 runs (64 to 76 atoms): 78 to 939 s each on 16 vCPUs (AMD EPYC, Intel Xeon).", "rev-vdW-DF2 single point on a slab, with a search for lower electronic states, 3 runs (64 to 76 atoms): 122 to 322 s each on 16 vCPUs (AMD EPYC, Intel Xeon).", "r²SCAN+rVV10 single point on a slab, with a search for lower electronic states, 2 runs (64 to 76 atoms): 151 to 153 s each on 16 vCPUs (AMD EPYC).", "optB88-vdW single point on a slab, with a search for lower electronic states, 2 runs (64 to 76 atoms): 45 to 205 s each on 16 vCPUs (AMD EPYC, Intel Xeon).", "RPBE single point on a slab, with a search for lower electronic states, 2 runs (64 to 76 atoms): 29 to 58 s each on 16 vCPUs (AMD EPYC, Intel Xeon).", "rev-vdW-DF2 force constants of an adsorbate by finite differences in the DFT code, 2 runs (76 atoms): 1,434 to 3,906 s each on 16 vCPUs (AMD EPYC, Intel Xeon)."]}